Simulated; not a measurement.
{"formula": "ZrTiIn2", "space_group": "P4/mmm", "property": "Bader charges", "method": {"name": "r²SCAN, with Bader's analysis of the density", "program": "our DFT code", "known_error": "In our tests on over 100 crystals, our DFT code's and VASP's mean charges of an element differed by 0.01 e in the median, and by about 0.3 e at most, in perchlorates, where our DFT code's match a calculation with all the electrons."}, "notes": ["A Bader charge is not an oxidation state: in a salt it's usually smaller, and in an alloy it also counts how the atoms share the space.", "Our own script averages the atoms' charges, and gives any maximum of the density on a bond between two like atoms of a non-metal or metalloid to those atoms.", "Electrons between the atoms, as in an electride, count as an atom's unless the density has a maximum there.", "The remaining notes are on the crystal's structure and ground state.", "r²SCAN can give a metal moments that are too large, or that the real one lacks, and can choose the wrong order."], "caution": "The crystal's structure or ground state is in some doubt; see the notes after the results.", "structure": {"cell": {"a": 4.329, "c": 4.41}, "sites": [["Zr", "1a", 0, 0, 0], ["Ti", "1c", 0.5, 0.5, 0], ["In", "2e", 0, 0.5, 0.5]], "relaxed_in": "r²SCAN", "starting_structure": "a calculated one from the Alexandria database"}, "values": {"mean_charges_e": {"Zr": 0.89, "Ti": 0.83, "In": -0.86}, "mean_basin_volumes_Å3": {"Zr": 18.1, "Ti": 14.5, "In": 25.0}}, "ground_state": {"method": "r²SCAN", "program": "our DFT code", "energy_above_hull_meV_per_atom": 0, "magnetic_order": "antiferromagnetic"}, "notes_on_the_results": {"notes": ["The remaining notes are on the crystal's structure and ground state.", "In its magnetic order, a distortion strains the crystal by up to 0.2%, which is averaged out in the structure that is given."]}, "run_times": {"this_property": ["Our DFT code, r²SCAN single point with Bader charges (8 atoms, 512 k-points, spin-polarised): 17 s on 16 vCPUs (AMD EPYC)."]}}